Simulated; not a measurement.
{"formula": "TaVWMo", "space_group": "F-43m", "property": "orbital make-up of the electronic states", "method": {"name": "r²SCAN, with Löwdin's projections of the states", "program": "our DFT code", "known_error": "In our tests on 61 crystals, our DFT code and VASP agreed within 0.05 eV on a centre and 1 point on a share nine times in ten, but another choice of orbitals often changes a share by 10 to 60% of itself, and typically moves a centre by 0.1 eV, or by 0.3 for an early metal's d and 0.7 for a metal's p."}, "notes": ["Our DFT code projects the states on free atoms' orbitals, made orthogonal by Löwdin's method, and our own script averages over energy, so counts and shares are approximate.", "A shell's centre is the mean energy of the middle 80% of its filled states, over all its element's atoms, and its marks are the means around their 10% and 90% points. Its count includes its share of the bonds, so a formally empty shell has one too.", "Energies are from the Fermi level, and states are counted down to −17 eV. A shell may have gaps between its marks, so its centre is a mean and needn't be a level. Weight in a distant band can pull a mark far out, and the centre too.", "Densities of states are of both spins, and are converged to about 5%, except beside narrow peaks and in dips. Those at the Fermi level are averaged over about 0.1 eV, so beside a steep edge they take in its tail.", "The rest of the states lies in shells that aren't named, such as most elements' outer s, or in no orbital, as between the atoms. Most metals' empty p shells aren't projected on, so their neighbours' counts and shares take in part of that weight.", "These states are calculated without spin–orbit coupling, which would split Ta 5d and W 5d."], "values": {"filled_shells": {"Ta 5d": {"electrons_per_atom": 4.1, "centre_eV": -2.06, "lower_mark_eV": -4.1, "upper_mark_eV": -0.4}, "V 3d": {"electrons_per_atom": 3.9, "centre_eV": -1.35, "lower_mark_eV": -3.6, "upper_mark_eV": -0.2}, "W 5d": {"electrons_per_atom": 5.0, "centre_eV": -2.32, "lower_mark_eV": -4.0, "upper_mark_eV": -0.7}, "Mo 4d": {"electrons_per_atom": 5.3, "centre_eV": -2.3, "lower_mark_eV": -4.1, "upper_mark_eV": -0.6}}, "states_at_the_fermi_level_per_eV_per_atom": 0.84, "mean_states_per_eV_per_atom_in_ranges_from_the_fermi_level": {"−1.5 to 0 eV": 1.31, "−0.3 to 0 eV": 1.05, "0 to 0.3 eV": 0.59, "0 to 1.5 eV": 0.51}, "shares_at_the_fermi_level_percent": {"V 3d": 37, "Ta 5d": 21, "Mo 4d": 14, "W 5d": 13, "the rest": 15}, "states_at_the_fermi_level_per_eV_per_atom_of_its_element": {"Ta 5d": 0.72, "V 3d": 1.24, "W 5d": 0.44, "Mo 4d": 0.46}}, "structure": {"cell": {"a": 6.301}, "sites": [["Ta", "4a", 0, 0, 0], ["V", "4c", 0.25, 0.25, 0.25], ["W", "4d", 0.75, 0.75, 0.75], ["Mo", "4b", 0.5, 0.5, 0.5]], "relaxed_in": "r²SCAN", "starting_structure": "a calculated one from the Open Quantum Materials Database"}, "ground_state": {"method": "r²SCAN", "program": "our DFT code", "energy_above_hull_meV_per_atom": 91, "magnetic_order": "none"}, "notes_on_the_results": {"notes": ["Within 1.5 eV of the Fermi level the density of states, per eV and atom and averaged over about 0.1 eV, is highest (1.63) at −0.55 eV. It stays above half of that from −1.58 to +0.03 eV, which reaches beyond those 1.5 eV. Within 1.5 eV of the Fermi level it is lowest (0.37) at +0.70 eV."]}, "run_times": {"this_property": ["Our DFT code, r²SCAN single point with density of states (4 atoms, 10×10×10 k-mesh, 18×18×18 k-mesh for the density of states): 10 s on 4 vCPUs (AMD EPYC)."]}}